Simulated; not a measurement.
{"formula": "Sc3SeS2", "space_group": "Immm", "property": "optical response and colour of a metal", "method": {"name": "r²SCAN", "program": "dft", "known_error": "In our tests on 21 metals, its reflectance near 633 nm missed the measured one by 4 percentage points in the median, but by 19 to 28 in copper, TiN and AuAl₂, and in an earlier test by 38 in VN."}, "notes": ["The spectrum is that of independent particles, without local fields or spin–orbit coupling. The free electrons' damping isn't calculated, but taken as 0.1 eV. The transitions between bands are smeared by 0.1 eV, and their lifetimes, which would smooth peaks and dips, are left out.", "A reflectance is a flat surface's at normal incidence, and the colour is that of its mirror reflection in daylight. They and ε are means over polarisations. The film is free-standing and has that mean ε, and the sunlight is AM1.5G. The sphere is far smaller than the wavelength, and a value for a range is a mean over photon energy. The dip is the lowest clear local minimum from 390 to 750 nm, and its place is only rough.", "The lowest plasmon is taken as the first energy at which ε₁ rises through zero with an ε₂ under 2, or under 5 if that zero is sharp. The strongest peak of energy loss can lie far higher."], "values": {"unscreened_plasma_energy_of_free_electrons_eV": 5.26, "least_unscreened_plasma_energy_over_polarisations_eV": 3.78, "polarisation_of_plasmon_and_onset": "along b", "lowest_plasmon_eV": 2.71, "interband_onset_eV": null, "width_of_clear_window_above_plasmon_eV": 0.0, "reflectance_percent": {"450 nm": 16, "550 nm": 56, "633 nm": 71, "650 nm": 72}, "permittivity_at_633_nm": {"ε1": -5.4, "ε2": 3.0}, "dip_in_reflectance": {"wavelength_nm": 420, "reflectance_percent": 3}, "interband_ε2": {"0.5 eV": 75, "0.75 eV": 25, "1 eV": 9.1, "1.25 eV": 5.3, "1.5 eV": 3.5, "2 eV": 2.5, "3 eV": 0.72, "5 eV": 5.6}, "plasmonic_quality_−ε1/ε2_at_633_nm": 1.8, "colour_CIELAB": {"L*": 80, "a*": -2, "b*": 49, "C*": 49}, "sunlight_absorbed_by_an_opaque_piece_percent": 32, "daylight_through_a_10_nm_film_percent": 75, "width_of_hyperbolic_range_eV": 0.0, "absorption_of_a_small_sphere_in_water_um2_per_um3": {"400 to 700 nm": 49, "700 to 1350 nm": 5.7}, "mean_interband_ε2_from_800_to_2500_nm": 20}, "structure": {"cell": {"a": 3.742, "b": 5.292, "c": 11.253}, "sites": [["Sc", "2a", 0, 0, 0], ["Sc", "4i", 0, 0, 0.3193], ["Se", "2d", 0.5, 0, 0.5], ["S", "4j", 0.5, 0, 0.1632]], "relaxed_in": "r²SCAN", "starting_structure": "a calculated one from the Alexandria database"}, "ground_state": {"method": "r²SCAN", "program": "dft", "energy_above_hull_meV_per_atom": 53, "magnetic_order": "none"}, "notes_on_the_results": {"notes": ["The DFT code found the electrons' ground state again for the spectrum, with its own PAW datasets, at the structure that an earlier build had relaxed. The spectrum's ε₁ includes, at each photon energy, the part from the empty bands above those that are summed, and from the atoms' cores where their datasets allow that.", "The free electrons' plasma energy is 5.26 eV (5.5 along a, 6.2 along b and 3.8 along c). The plasmon is given for light polarised along b, where the crystal conducts best. With the transitions between bands, the lowest plasmon lies at 2.71 eV, where that polarisation's ε₁ rises through zero and ε₂, with the free electrons' part, is 1.2. By axis, the lowest plasmons are: 2.73 eV along a, 2.71 eV along b and 2.77 eV (a zero at 0.34 eV is too damped) along c.", "Up to 8 eV, the mean ε₂ of the transitions between bands has local peaks of 79 at 0.5 eV and 8.1 at 5.8 eV. For light polarised along b, the ε₂ of the transitions between bands is already over 1 at 0.3 eV, the lowest energy that is looked at, so no onset is given. But it falls under 1 higher up. Counting only energies below 5 eV, it stays there longest from 2.72 eV, and that stretch ends at 3.41 eV. It is over 1 at the plasmon, so no clear window, in which it would stay under 1, opens there.", "At 633 nm, depending on the polarisation, it reflects 69% along a, 70% along b and 73% along c, a contrast of 3 points by the unrounded values.", "Between 0.5 and 5 eV, a small sphere of it in water absorbs with its most prominent peak at 2.25 eV, where its cross-section for each volume is 91 μm² per μm³ and ε is −3.6 + 2.4i for the polarisation that absorbs most. The sphere's plasmon needs ε₁ near −3.5 and a small ε₂.", "From 0.35 eV to 0.50 eV, ε₁ is negative for one polarisation and positive for another, and that is the widest of several such stretches. But to count as hyperbolic it has to be larger in size than ε₂ in both, and no such range is 0.05 eV wide. Within that stretch it comes nearest at 0.40 eV, where ε is −163 + 76i along a, −227 + 68i along b and 34 + 117i along c."]}, "run_times": {"this_property": ["r²SCAN single point with independent-particle optics (6 atoms, 540 k-points, 49 empty bands, k·p interpolation between 270 of the k-points): 71 s on 16 vCPUs (Intel Xeon)."]}}